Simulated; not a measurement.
{"formula": "Hf3RhZn2", "space_group": "P4/mmm", "property": "optical response and colour of a metal", "method": {"name": "r²SCAN", "program": "dft", "known_error": "In our tests on 21 metals, its reflectance near 633 nm missed the measured one by 4 percentage points in the median, but by 19 to 28 in copper, TiN and AuAl₂, and in an earlier test by 38 in VN."}, "notes": ["The spectrum is that of independent particles, without local fields or spin–orbit coupling. The free electrons' damping isn't calculated, but taken as 0.1 eV. The transitions between bands are smeared by 0.1 eV, and their lifetimes, which would smooth peaks and dips, are left out.", "A reflectance is a flat surface's at normal incidence, and the colour is that of its mirror reflection in daylight. They and ε are means over polarisations. The film is free-standing and has that mean ε, and the sunlight is AM1.5G. The sphere is far smaller than the wavelength, and a value for a range is a mean over photon energy.", "The lowest plasmon is taken as the first energy at which ε₁ rises through zero with an ε₂ under 2, or under 5 if that zero is sharp. The strongest peak of energy loss can lie far higher. Over 8 eV ε₁ often grazes zero, so the plasmon can be many eV wide, and another zero could have counted. Its energy hasn't been tested against measurement."], "structure": {"cell": {"a": 3.309, "c": 9.591}, "sites": [["Hf", "1a", 0, 0, 0], ["Hf", "2g", 0, 0, 0.3373], ["Rh", "1d", 0.5, 0.5, 0.5], ["Zn", "2h", 0.5, 0.5, 0.1681]], "relaxed_in": "r²SCAN", "starting_structure": "a calculated one from the Alexandria database"}, "values": {"unscreened_plasma_energy_of_free_electrons_eV": 3.49, "least_unscreened_plasma_energy_over_polarisations_eV": 2.82, "polarisation_of_plasmon_and_onset": "across c", "lowest_plasmon_eV": 15.65, "interband_onset_eV": null, "reflectance_percent": {"450 nm": 51, "550 nm": 58, "633 nm": 61, "650 nm": 62}, "permittivity_at_633_nm": {"ε1": -4.7, "ε2": 26}, "interband_ε2": {"0.5 eV": 56, "0.75 eV": 39, "1 eV": 28, "1.25 eV": 25, "1.5 eV": 29, "2 eV": 25, "3 eV": 11, "5 eV": 9.9}, "plasmonic_quality_−ε1/ε2_at_633_nm": 0.18, "colour_CIELAB": {"L*": 81, "a*": 0, "b*": 7, "C*": 7}, "sunlight_absorbed_by_an_opaque_piece_percent": 42, "daylight_through_a_10_nm_film_percent": 22, "width_of_hyperbolic_range_eV": 0.0, "absorption_of_a_small_sphere_in_water_um2_per_um3": {"400 to 700 nm": 17, "700 to 1350 nm": 4.5}, "mean_interband_ε2_from_800_to_2500_nm": 33}, "ground_state": {"method": "r²SCAN", "program": "dft", "energy_above_hull_meV_per_atom": 31, "magnetic_order": "none"}, "notes_on_the_results": {"notes": ["The free electrons' plasma energy is 3.49 eV (3.8 across c and 2.8 along c). The plasmon is given for light polarised across c, where the crystal conducts best. That polarisation's ε₁ first rises through zero at 1.15 eV, but with an ε₂ of 21 that is too damped to count as a plasmon. The lowest zero that is sharp, or has little loss, is the plasmon at 15.65 eV.", "Up to 8 eV, the mean ε₂ of the transitions between bands has local peaks of 33 at 1.7 eV and 15 at 4.2 eV. For light polarised across c, the ε₂ of the transitions between bands is already over 1 at 0.3 eV, the lowest energy that is looked at, so no onset is given. A clear window, in which it stays under 1 just above the plasmon, is looked for only where the plasmon lies under 5 eV.", "Between 0.5 and 5 eV, a small sphere of it in water absorbs with its most prominent peak at 3.18 eV, where its cross-section for each volume is 30 μm² per μm³ and ε is 0.02 + 9.3i for the polarisation that absorbs most. By 5 eV that cross-section has risen further, to 51. The sphere's plasmon needs ε₁ near −3.5 and a small ε₂.", "From 0.62 eV to 1.15 eV, ε₁ is negative for one polarisation and positive for another, and that is the widest of several such stretches. But to count as hyperbolic it has to be larger in size than ε₂ in both, and no such range is 0.05 eV wide. Within that stretch it comes nearest at 0.89 eV, where ε is −11 + 33i across c and 11 + 34i along c."]}, "run_times": {"this_property": ["r²SCAN single point with independent-particle optics (6 atoms, 588 k-points, 147-point k-mesh for the optics, 114 bands, k·p interpolation between the k-points): 67 s on 4 vCPUs (AMD EPYC)."]}}